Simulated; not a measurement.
{"formula": "Ag5BiSe4", "space_group": "C2/m", "property": "refractive index and optical absorption", "method": {"name": "r²SCAN with spin–orbit coupling, by independent particles, with the shift that would give HSE06's gap without the coupling, and without excitons, local fields or phonons", "program": "dft", "known_error": "In our tests it missed 15 measured gaps of compounds of Tl, Pb or Bi by 0.4 eV on average, mostly too low, and eight refractive indices were 4% too high."}, "notes": ["Each transition is smeared by 0.1 eV, which limits how well an onset is placed.", "The onsets share the error of HSE06's gap. In our tests on 80 compounds of Cu or Ag, HSE06 missed the measured gap by 0.35 eV on average, and was usually too narrow.", "The remaining notes are on the crystal's structure and ground state.", "r²SCAN puts Cu's and Ag's filled d levels too high, so such a compound's gap is typically 0.6 to 1.1 eV too narrow, and can close."], "caution": "The crystal's structure or ground state is in some doubt; see the notes after the results.", "values": {"refractive_index_at_long_wavelengths": 4.0, "electronic_permittivity": 16.0, "refractive_index_at_589_nm": 3.65, "refractive_index_at_589_nm_by_polarisation": {"along b": 3.13, "at 33° from c": 3.53, "at 19° from a": 4.31}, "birefringence_at_long_wavelengths": 0.144, "birefringence_at_589_nm": 1.181, "abbe_number": null, "onset_of_direct_absorption_at_1_per_μm_eV": 1.01, "onset_above_band_gap_eV": 0.67, "onset_of_direct_absorption_at_10_per_μm_eV": 1.29, "direct_absorption_at_589_nm_per_μm": 43, "efficiency_of_an_ideal_solar_cell_0.5_μm_thick_by_direct_absorption_percent": 4.5}, "structure": {"cell": {"a": 17.006, "b": 4.129, "c": 6.738, "beta": 103.32}, "sites": [["Ag", "2a", 0, 0, 0], ["Ag", "4i", 0.2994, 0, 0.8286], ["Ag", "4i", 0.3055, 0, 0.3998], ["Bi", "2c", 0, 0, 0.5], ["Se", "4i", 0.1494, 0, 0.8349], ["Se", "4i", 0.4367, 0, 0.7331]], "relaxed_in": "r²SCAN", "starting_structure": "a calculated one from the Alexandria database"}, "ground_state": {"method": "r²SCAN", "program": "dft", "energy_above_hull_meV_per_atom": 68, "magnetic_order": "none"}, "notes_on_the_results": {"notes": ["Every transition is moved up by 0.36 eV, which without the coupling would make the least direct gap 0.88 eV, as in HSE06. The coupling narrows r²SCAN's least direct gap by 0.03 eV, to 0.49 eV, which the shift makes 0.85 eV. It narrows r²SCAN's band gap by 0.06 eV, and the same change turns the 0.39 eV in HSE06 into 0.34 eV.", "The polarisations' onsets lie close together: their spread, from where one reaches 1 per μm to where all do, is 0.08 eV.", "Up to 8 eV, the mean ε₂, smoothed by 0.1 eV, has a peak of 18 at 1.9 eV.", "Light of 589 nm lies above the direct gap, so the index there is the real part of a complex one, which we haven't tested and which can change fast with the wavelength. The mean index doesn't rise from 656 nm to 486, where it is 4.26 and 3.60, so it has no Abbe number.", "Sunlight (AM1.5G) offers 68.1 mA/cm² above the band gap of 0.34 eV, of which a film 500 nm thick on a mirror, with no reflection at its front, absorbs 48.7 by direct transitions. With only the radiative loss of a perfect absorber with that gap, a film's efficiency would be 4.5%. With so indirect a gap a real film also absorbs with a phonon's help, as silicon does, and could be far more efficient.", "Without the coupling, by the same functional and shift, absorption would reach 1 per μm at 1.19 eV, which is 0.80 eV above its band gap of 0.39 eV; the spread between polarisations would be 0.24 eV; at 589 nm the absorption would be 29 per μm and the index 4.38; a film's efficiency would be 5.6%.", "The remaining notes are on the crystal's structure and ground state.", "The crystal's relaxation moved far from the starting structure."]}, "run_times": {"this_property": ["r²SCAN single point (10 atoms, 48 k-points): 10 s on 4 vCPUs (AMD EPYC).", "HSE06 single point with band energies, 4 runs (10 atoms, 80 k-points): from 23 s (bands at 1 k-point) to 47 s (bands at 9 k-points) on 16 vCPUs, summing to 2.3 min.", "HSE06 single point (10 atoms, 80 k-points): 26 s on 16 vCPUs (AMD EPYC).", "r²SCAN+SOC single point with band energies (10 atoms, 80 k-points, with a search for the band edges over many further k-points): 34 s on 16 vCPUs (Intel Xeon).", "r²SCAN+SOC ground state and band symmetries (10 atoms, 144 k-points): 79 s on 16 vCPUs (AMD EPYC).", "r²SCAN+SOC single point with independent-particle optics (10 atoms, 200 k-points, 1,600-point k-mesh for the optics, 262 bands): 10 min on 16 vCPUs (AMD EPYC).", "r²SCAN single point with independent-particle optics (10 atoms, 200 k-points, 1,600-point k-mesh for the optics, 131 bands): 57 s on 16 vCPUs (AMD EPYC).", "r²SCAN single point with independent-particle optics (10 atoms, 162 k-points, 131 bands, k·p interpolation between the k-points): 87 s on 4 vCPUs (AMD EPYC).", "Together these used 4.3 vCPU-hours."]}}